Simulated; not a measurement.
{"material": "P6/mmm CoSn(10-10) on P2₁/m MoTe₂(001)", "family": "joints between two conductors", "design": {"substrate": "MoTe2 P2_1/m", "film": "CoSn", "fit": 1}, "method": "One abrupt interface between two stoichiometric slabs in vacuum, at 0 K, with the film strained to the substrate. Indices are on the axes of each space group's standard setting. Each crystal was relaxed beforehand in r²SCAN+rVV10 in VASP. The learned potential PET-MAD ranked its faces and endings, and with D3 chose the arrangement, and but for magnetic metals and some other magnets set the film's thinning and inner displacements and each slab's far face, which DFT holds as they are. r²SCAN+rVV10 in our DFT code (PAW, 480 eV, dipole correction) relaxed up to 6 Å on each side of the interface, and the same atoms of each slab alone, for up to three pairs of endings. The values are those of the pair with the highest work of separation less the cost of its two cuts, which is the potential's less what the bare slabs gain in DFT.", "check_against_measurements": {"summary": "The works were compared with published values for 30 pairs. The 6 pairs of solid elements, whose values rest on estimated surface energies, were 0.27 J/m² off (root mean square), but the 24 of a metal on a carbide, nitride or boride, mostly measured as liquid drops and then raised by 28% (the median by which the solid metals' calculated surface energies exceed their liquids' measured surface tensions), were 1.3 J/m² too high on average, and their differences hardly beat predicting none (1.15 against 1.26 J/m²). The work functions of 41 faces, nearly all of elements, were 0.31 eV off, and 0.11 eV too low on average. Works between other compounds, and the distance, are unchecked. About a fifth of the library was added after this comparison: most of its magnets, ordered alloys and semimetals, every crystal of over 24 atoms, and those with Pr, Nd or a noble gas.", "properties": {"work of separation": {"bar": "missed, with an error in a change of 1.18 J/m², against a bar of 0.45 and 1.44 for predicting no change", "least_change_taken_as_resolved": "1.45 J/m²"}, "contact potential": {"bar": "missed, with an error in a change of 0.41 eV, against a bar of 0.30 and 0.82 for predicting no change", "least_change_taken_as_resolved": "0.45 eV"}}}, "warnings": ["CoSn is taken to have no magnetic order, and so has no spin here, whether or not r²SCAN would give it a moment.", "Nothing tests how far the two crystals would react in time, or whether this interface could be grown. Other faces, endings or oxygen contents can give very different values."], "caution": "Some of these results are doubtful; see the notes after them.", "substrate": {"formula": "MoTe2", "space_group": "P2_1/m", "lattice_lengths_A": [6.331, 3.497, 14.167], "face": "(001)", "cells_in_the_ending": 1, "outer_planes_before_relaxing": "Te, Te at 0.6 Å, Mo₂ at 2.1 Å", "on_the_relaxed_bare_face": "each element's outermost atom lies at a depth of 0.0 Å for Te and 1.9 Å for Mo", "bare_work_function_eV": 4.75}, "film": {"formula": "CoSn", "space_group": "P6/mmm", "lattice_lengths_A": [5.231, 5.231, 4.174], "face": "(10-10)", "cells_in_the_ending": 1, "outer_planes_before_relaxing": "CoSn, Sn at 1.5 Å, Co₂ at 2.3 Å", "on_the_relaxed_bare_face": "each element's outermost atom lies at a depth of 0.0 Å for Co and 0.0 Å for Sn", "note": "The lattice lengths are the unstrained crystal's, and the bare levels the strained film's.", "bare_work_function_eV": 4.37}, "fit": "6 cells of CoSn(10-10) on 6 of MoTe₂(001), with [1-210] along [010], in 132.8 Å² and 180 atoms; the film is strained by +1.1% and +0.3% in the plane and −0.2% along its normal", "values": {"work_of_separation_J_per_m2": 0.95, "shortest_distance_across_A": 2.5, "contact_potential_eV": -0.39}, "standard_errors": {"contact_potential_eV": 0.01, "shortest_distance_across_A": 0.01}, "definitions": {"work_of_separation_J_per_m2": "The energy to part the interface into two relaxed slabs, with the film still strained.", "shortest_distance_across_A": "The shortest distance between an atom of the substrate and one of the film.", "contact_potential_eV": "The film's work function less the substrate's, on the bare faces that join.", "standard_errors": "Rough allowances for tied endings, a field in a slab, charge in r²SCAN's bands or a semimetal's gap on the k-mesh. They aren't statistical, and leave out the method's own error."}, "search": ["the learned potential PET-MAD, with D3's dispersion, relaxed 32 placings of 4 pairs of endings, and has a work of separation of 1.09 J/m² for this one", "MoTe₂ ends, before relaxing and in one cell of its face, in Te, Te at 0.6 Å, Mo₂ at 2.1 Å", "CoSn ends, before relaxing and in one cell of its face, in CoSn, Sn at 1.5 Å, Co₂ at 2.3 Å"], "other_endings": ["in the same DFT with MoTe₂ ending in another arrangement of the same planes, which ranks 0.00 J/m² behind: contact potential −0.41 eV and work of separation 0.95 J/m², with a bare work function of 4.77 eV for MoTe₂ and Co–Te nearest across (its joined cell's furthest atom, of Sn, moved 0.46 Å)", "in the same DFT with CoSn ending in Sn, Co₂ at 0.8 Å, Sn at 1.5 Å, which ranks 0.49 J/m² behind: contact potential −0.39 eV and work of separation 0.46 J/m², with a bare work function of 4.36 eV for CoSn and Co–Te nearest across (its joined cell's furthest atom, of Te, moved 0.53 Å)", "another pair of endings ties with the first, in this ranking or in the potential's alone, so its values could have come first"], "bonding": "shortest distance across 2.50 Å (Co–Te, the film's atom first); contacts within 1.17 times their covalent radii and 0.7 Å of both atoms' shortest: Co–Te 4.5 per nm² at 2.50–2.64 Å, Sn–Te 2.3 per nm² at 2.93–3.03 Å", "structure": {"cell_A": [[10.492, 0.0, 0.0], [0.0, 12.662, 0.0], [0.0, 0.0, 38.4]], "symbols": "Te Te Mo Mo Te Te Te Te Mo Mo Te Te Te Te Mo Mo Te Te Te Te Mo Mo Te Te Te Te Mo Mo Te Te Te Te Mo Mo Te Te Te Te Mo Mo Te Te Te Te Mo Mo Te Te Te Te Mo Mo Te Te Te Te Mo Mo Te Te Te Te Mo Mo Te Te Te Te Mo Mo Te Te Sn Co Co Sn Co Sn Sn Co Co Sn Co Sn Sn Co Co Sn Co Sn Sn Co Co Sn Co Sn Sn Co Co Sn Co Sn Sn Co Co Sn Co Sn Sn Co Co Sn Co Sn Sn Co Co Sn Co Sn Sn Co Co Sn Co Sn Sn Co Co Sn Co Sn Sn Co Co Sn Co Sn Sn Co Co Sn Co Sn Sn Co Co Sn Co Sn Sn Co Co Sn Co Sn Sn Co Co Sn Co Sn Sn Co Co Sn Co Sn Sn Co Co Sn Co Sn Sn Co Co Sn Co Sn", "substrate_atoms": 72, "positions_from_the_learned_potential_A": [[2.62, 3.63, 6.6], [0.87, 0.44, 7.17], [0.88, 4.3, 8.55], [2.62, 2.01, 8.75], [2.62, 5.86, 10.1], [0.87, 2.67, 10.7], [0.87, 6.42, 13.51], [2.55, 3.25, 14.14], [2.52, 5.75, 15.51], [0.9, 1.69, 15.79], [0.89, 4.32, 17.24], [2.64, 0.89, 17.73], [2.62, 9.96, 6.6], [0.87, 6.77, 7.17], [0.88, 10.63, 8.55], [2.62, 8.34, 8.75], [2.62, 12.19, 10.1], [0.87, 9.0, 10.7], [0.85, 0.04, 13.66], [2.66, 9.54, 14.12], [2.59, 11.99, 15.56], [0.98, 8.04, 15.69], [0.96, 10.4, 17.23], [2.55, 7.3, 17.75], [6.12, 3.63, 6.6], [4.37, 0.44, 7.17], [4.37, 4.3, 8.55], [6.12, 2.01, 8.75], [6.11, 5.86, 10.1], [4.37, 2.67, 10.7], [4.39, 6.32, 13.6], [6.21, 3.09, 14.27], [6.23, 5.68, 15.47], [4.2, 1.7, 15.7], [4.35, 4.18, 16.88], [6.2, 1.19, 17.53], [6.12, 9.96, 6.6], [4.37, 6.77, 7.17], [4.37, 10.63, 8.55], [6.12, 8.34, 8.75], [6.11, 12.19, 10.1], [4.37, 9.0, 10.7], [4.33, 0.07, 13.58], [6.05, 9.57, 14.13], [6.02, 12.07, 15.56], [4.37, 7.94, 15.75], [4.37, 10.43, 16.93], [6.14, 7.21, 17.71], [9.62, 3.63, 6.6], [7.87, 0.44, 7.17], [7.87, 4.3, 8.55], [9.62, 2.01, 8.75], [9.61, 5.86, 10.1], [7.87, 2.67, 10.7], [7.9, 6.38, 13.51], [9.72, 3.23, 14.17], [9.66, 5.78, 15.48], [8.18, 1.65, 15.75], [7.98, 4.16, 16.96], [9.78, 0.84, 17.79], [9.62, 9.96, 6.6], [7.87, 6.77, 7.17], [7.87, 10.63, 8.55], [9.62, 8.34, 8.75], [9.61, 12.19, 10.1], [7.87, 9.0, 10.7], [7.9, 12.62, 13.71], [9.61, 9.54, 14.19], [9.73, 11.93, 15.67], [7.72, 8.02, 15.66], [7.68, 10.45, 17.12], [9.58, 7.47, 17.55], [9.03, 12.19, 31.8], [10.27, 10.08, 30.89], [2.54, 10.08, 30.89], [1.16, 12.19, 30.4], [1.16, 10.08, 28.79], [3.78, 10.07, 28.71], [1.17, 12.19, 27.3], [2.47, 10.08, 26.51], [10.34, 10.08, 26.51], [3.79, 12.19, 25.76], [3.8, 10.08, 24.23], [1.17, 10.06, 24.28], [9.03, 12.19, 22.71], [10.41, 10.06, 22.05], [2.42, 10.07, 21.99], [1.14, 12.21, 21.08], [1.15, 10.12, 19.71], [9.12, 10.0, 19.89], [3.78, 12.19, 31.8], [5.02, 10.08, 30.89], [7.79, 10.08, 30.89], [6.41, 12.19, 30.4], [6.4, 10.08, 28.79], [9.03, 10.07, 28.71], [6.41, 12.19, 27.3], [7.72, 10.08, 26.51], [5.1, 10.08, 26.51], [9.03, 12.19, 25.76], [9.04, 10.08, 24.25], [6.41, 10.08, 24.25], [3.78, 12.18, 22.7], [5.14, 10.09, 21.93], [7.7, 10.08, 22.02], [6.43, 12.18, 21.03], [6.6, 10.05, 19.64], [3.75, 10.08, 19.83], [9.03, 3.75, 31.8], [10.27, 1.64, 30.89], [2.54, 1.64, 30.89], [1.16, 3.75, 30.4], [1.16, 1.64, 28.79], [3.78, 1.63, 28.71], [1.17, 3.75, 27.3], [2.47, 1.64, 26.51], [10.34, 1.64, 26.51], [3.79, 3.75, 25.76], [3.74, 1.62, 24.27], [1.14, 1.6, 24.27], [9.04, 3.76, 22.82], [10.34, 1.64, 22.01], [2.41, 1.63, 22.02], [1.14, 3.7, 21.14], [1.08, 1.57, 19.64], [8.85, 2.33, 20.01], [3.78, 3.75, 31.8], [5.02, 1.64, 30.89], [7.79, 1.64, 30.89], [6.41, 3.75, 30.4], [6.4, 1.64, 28.79], [9.03, 1.63, 28.71], [6.41, 3.75, 27.3], [7.72, 1.64, 26.51], [5.1, 1.64, 26.51], [9.03, 3.75, 25.76], [9.04, 1.63, 24.27], [6.4, 1.58, 24.33], [3.74, 3.75, 22.82], [5.13, 1.61, 22.14], [7.64, 1.61, 22.12], [6.38, 3.79, 21.29], [6.33, 1.69, 19.89], [3.86, 2.23, 20.02], [9.03, 7.97, 31.8], [10.27, 5.86, 30.89], [2.54, 5.86, 30.89], [1.16, 7.97, 30.4], [1.16, 5.86, 28.79], [3.78, 5.85, 28.71], [1.17, 7.97, 27.3], [2.47, 5.86, 26.51], [10.34, 5.86, 26.51], [3.79, 7.97, 25.76], [3.75, 5.88, 24.26], [1.16, 5.88, 24.26], [9.08, 7.97, 22.72], [10.39, 5.85, 21.98], [2.44, 5.85, 21.99], [1.16, 7.9, 20.98], [1.24, 5.64, 19.56], [8.99, 5.47, 19.85], [3.78, 7.97, 31.8], [5.02, 5.86, 30.89], [7.79, 5.86, 30.89], [6.41, 7.97, 30.4], [6.4, 5.86, 28.79], [9.03, 5.85, 28.71], [6.41, 7.97, 27.3], [7.72, 5.86, 26.51], [5.1, 5.86, 26.51], [9.03, 7.97, 25.76], [9.06, 5.88, 24.26], [6.4, 5.89, 24.29], [3.75, 7.98, 22.7], [5.11, 5.87, 22.07], [7.69, 5.87, 22.06], [6.42, 7.99, 21.18], [6.38, 5.94, 19.82], [3.85, 5.32, 19.86]], "relaxed_positions_A": [[2.62, 3.63, 6.6], [0.87, 0.44, 7.17], [0.88, 4.3, 8.55], [2.62, 2.01, 8.75], [2.62, 5.86, 10.1], [0.87, 2.67, 10.7], [0.88, 6.18, 13.67], [2.6, 3.01, 14.28], [2.59, 5.48, 15.66], [0.77, 1.47, 15.77], [0.79, 3.94, 17.15], [2.47, 0.94, 17.78], [2.62, 9.96, 6.6], [0.87, 6.77, 7.17], [0.88, 10.63, 8.55], [2.62, 8.34, 8.75], [2.62, 12.19, 10.1], [0.87, 9.0, 10.7], [0.81, -0.28, 13.72], [2.65, 9.37, 14.31], [2.57, 11.86, 15.69], [1.08, 7.81, 15.83], [1.0, 10.24, 17.37], [2.5, 7.0, 17.89], [6.12, 3.63, 6.6], [4.37, 0.44, 7.17], [4.37, 4.3, 8.55], [6.12, 2.01, 8.75], [6.11, 5.86, 10.1], [4.37, 2.67, 10.7], [4.33, 6.2, 13.75], [6.08, 3.01, 14.28], [6.08, 5.48, 15.66], [4.35, 1.5, 15.88], [4.33, 3.92, 17.2], [6.2, 0.95, 17.79], [6.12, 9.96, 6.6], [4.37, 6.77, 7.17], [4.37, 10.63, 8.55], [6.12, 8.34, 8.75], [6.11, 12.19, 10.1], [4.37, 9.0, 10.7], [4.33, -0.14, 13.74], [6.01, 9.38, 14.31], [6.09, 11.87, 15.69], [4.33, 7.76, 15.99], [4.33, 10.31, 17.11], [6.15, 7.0, 17.89], [9.62, 3.63, 6.6], [7.87, 0.44, 7.17], [7.87, 4.3, 8.55], [9.62, 2.01, 8.75], [9.61, 5.86, 10.1], [7.87, 2.67, 10.7], [7.78, 6.18, 13.67], [9.58, 3.05, 14.22], [9.58, 5.56, 15.57], [7.88, 1.47, 15.77], [7.88, 3.94, 17.14], [9.58, 0.73, 17.67], [9.62, 9.96, 6.6], [7.87, 6.77, 7.17], [7.87, 10.63, 8.55], [9.62, 8.34, 8.75], [9.61, 12.19, 10.1], [7.87, 9.0, 10.7], [7.85, 12.37, 13.72], [9.58, 9.22, 14.42], [9.58, 11.71, 15.69], [7.58, 7.81, 15.83], [7.65, 10.24, 17.37], [9.57, 7.32, 17.56], [9.53, 12.29, 32.12], [10.77, 10.18, 31.21], [3.05, 10.18, 31.21], [1.67, 12.29, 30.72], [1.66, 10.18, 29.11], [4.29, 10.17, 29.03], [1.67, 12.29, 27.62], [2.98, 10.18, 26.83], [10.85, 10.18, 26.83], [4.29, 12.29, 26.08], [4.29, 10.18, 24.54], [1.68, 10.18, 24.58], [9.54, 12.28, 23.02], [10.9, 10.18, 22.36], [2.95, 10.19, 22.29], [1.66, 12.29, 21.34], [1.56, 10.19, 19.95], [9.55, 10.16, 20.22], [4.29, 12.29, 32.12], [5.53, 10.18, 31.21], [8.29, 10.18, 31.21], [6.91, 12.29, 30.72], [6.91, 10.18, 29.11], [9.53, 10.17, 29.03], [6.92, 12.29, 27.62], [8.22, 10.18, 26.83], [5.6, 10.18, 26.83], [9.54, 12.29, 26.08], [9.54, 10.18, 24.58], [6.91, 10.18, 24.57], [4.29, 12.29, 23.02], [5.64, 10.19, 22.29], [8.19, 10.18, 22.36], [6.93, 12.28, 21.35], [7.06, 10.19, 19.95], [4.29, 10.18, 20.12], [9.53, 3.85, 32.12], [10.77, 1.74, 31.21], [3.05, 1.74, 31.21], [1.67, 3.85, 30.72], [1.66, 1.74, 29.11], [4.29, 1.73, 29.03], [1.67, 3.85, 27.62], [2.98, 1.74, 26.83], [10.85, 1.74, 26.83], [4.29, 3.85, 26.08], [4.29, 1.72, 24.61], [1.66, 1.72, 24.62], [9.54, 3.86, 23.07], [10.89, 1.72, 22.35], [2.93, 1.74, 22.44], [1.68, 3.85, 21.46], [1.83, 1.75, 20.07], [9.53, 2.1, 20.26], [4.29, 3.85, 32.12], [5.53, 1.74, 31.21], [8.29, 1.74, 31.21], [6.91, 3.85, 30.72], [6.91, 1.74, 29.11], [9.53, 1.73, 29.03], [6.92, 3.85, 27.62], [8.22, 1.74, 26.83], [5.6, 1.74, 26.83], [9.54, 3.85, 26.08], [9.54, 1.73, 24.56], [6.92, 1.72, 24.62], [4.29, 3.85, 23.11], [5.66, 1.74, 22.45], [8.18, 1.72, 22.37], [6.9, 3.85, 21.47], [6.78, 1.75, 20.08], [4.3, 1.96, 20.35], [9.53, 8.07, 32.12], [10.77, 5.96, 31.21], [3.05, 5.96, 31.21], [1.67, 8.07, 30.72], [1.66, 5.96, 29.11], [4.29, 5.95, 29.03], [1.67, 8.07, 27.62], [2.98, 5.96, 26.83], [10.85, 5.96, 26.83], [4.29, 8.07, 26.08], [4.29, 5.98, 24.6], [1.66, 5.98, 24.6], [9.54, 8.07, 23.02], [10.88, 5.97, 22.33], [2.94, 5.97, 22.41], [1.66, 8.08, 21.36], [1.79, 5.95, 20.07], [9.53, 5.76, 20.16], [4.29, 8.07, 32.12], [5.53, 5.96, 31.21], [8.29, 5.96, 31.21], [6.91, 8.07, 30.72], [6.91, 5.96, 29.11], [9.53, 5.95, 29.03], [6.92, 8.07, 27.62], [8.22, 5.96, 26.83], [5.6, 5.96, 26.83], [9.54, 8.07, 26.08], [9.54, 5.97, 24.57], [6.92, 5.98, 24.6], [4.29, 8.08, 23.01], [5.65, 5.97, 22.41], [8.2, 5.97, 22.34], [6.93, 8.08, 21.37], [6.82, 5.96, 20.08], [4.3, 5.66, 20.29]], "largest_force_eV_per_A": 0.075}, "notes_on_the_results": {"warnings": ["MoTe₂ has few states at its Fermi level, which its faces, strain or doping can therefore move, and it's calculated without spin–orbit coupling."]}, "run_times": ["structure search with the learned potential PET-MAD and D3 (180 atoms): 216 s on 16 vCPUs (AMD EPYC).", "r²SCAN+rVV10 relaxation of a slab in our DFT code, 9 runs (72 to 180 atoms): 103 to 3,648 s each on 16 vCPUs (AMD EPYC, Intel Xeon).", "r²SCAN+rVV10 single point of a slab in our DFT code, 3 runs (180 atoms): 557 to 695 s each on 60 vCPUs (Intel Xeon).", "r²SCAN+rVV10 single point of a slab in our DFT code, 4 runs (72 to 108 atoms): 191 to 417 s each on 16 vCPUs (Intel Xeon)."]}